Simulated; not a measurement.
{"formula": "K2TlPaSe4", "space_group": "P2/m", "property": "effective masses", "method": {"name": "r²SCAN+rVV10 without spin–orbit coupling or phonons, as the bare bands' conductivity masses, averaged over each edge's carriers at 300 K", "program": "The DFT code and BoltzTraP2 26.3.1"}, "notes": ["A carrier's mass is the harmonic mean over directions.", "The distance to the next band is the least at one k-point, among the states within 0.1 eV of the edge.", "Values are capped at 50 mₑ. A heavier mass is only rough, and the interpolation's noise can make it far too light.", "In reality an actinide's 5f bands are much changed by spin–orbit coupling and by correlation, which are left out, so the figures for any edge that is made of them are only a rough guide.", "Coordinates of k are in the reciprocal axes of the conventional cell.", "The remaining notes are on the crystal's structure and ground state.", "Few compounds of Pa have been made, so a missing competing phase is likelier than usual.", "Without spin–orbit coupling, a narrow gap in r²SCAN+rVV10 of a compound of Sb, Te, Hg or Tl can be too wide as well as too narrow.", "With spin–orbit coupling a gap in r²SCAN+rVV10 is usually too narrow, so it needn't be nearer the real one than the gap without."], "caution": "Some of these results are doubtful; see the notes after them.", "values": {"electron_mass_mₑ": 10, "electron_masses_by_direction_mₑ": {"along b": 3.5, "at 17° from the normal to the ab plane": "over 50", "at 17° from a": "over 50"}, "electron_density_of_states_mass_mₑ": 12, "effective_density_of_conduction_states_at_300_K_per_cm3": 1.1e+21, "conduction_bottom_at": "zone-boundary point k = (0.5, 0.5, −0.5)", "distance_to_the_next_conduction_band_eV": 0.03, "hole_mass_mₑ": 0.73, "hole_masses_by_direction_mₑ": {"at 9° from c": 0.39, "along b": 0.85, "at 9° from the normal to the bc plane": 3.0}, "hole_density_of_states_mass_mₑ": 0.93, "effective_density_of_valence_states_at_300_K_per_cm3": 2.2e+19, "valence_top_at": "zone-boundary point k = (0, 0, 0.5)", "distance_to_the_next_valence_band_eV": 0.75}, "structure": {"cell": {"a": 7.72, "b": 4.312, "c": 7.912, "beta": 108.02}, "sites": [["K", "1a", 0, 0, 0], ["K", "1f", 0, 0.5, 0.5], ["Tl", "1e", 0.5, 0.5, 0], ["Pa", "1g", 0.5, 0, 0.5], ["Se", "2m", 0.2891, 0, 0.7139], ["Se", "2n", 0.2942, 0.5, 0.2931]], "relaxed_in": "r²SCAN+rVV10", "starting_structure": "a calculated one from the Alexandria database"}, "ground_state": {"method": "r²SCAN+rVV10", "program": "dft", "energy_above_hull_meV_per_atom": 15, "magnetic_order": "none"}, "notes_on_the_results": {"notes": ["Electrons, whose edge lies at the zone-boundary point k = (0.5, 0.5, −0.5): 3.55 mₑ along b, 72 at 17° from the normal to the ab plane and 210 at 17° from a, with a harmonic mean of 10.0. Their density-of-states mass, with all bands and valleys, is 12.2 mₑ. At the edge's own wavevector, the next band lies 0.07 eV higher. Among the states within 0.1 eV of the edge, that vertical distance falls to about 0.03 eV."], "on_the_method": {"known_error": "We have no test on bands as narrow as its electrons', whose masses depend strongly on the functional, and whose real carriers often hop as small polarons."}}, "run_times": {"this_property": ["r²SCAN+rVV10 single point with band energies, 5 runs (8 atoms, 100 k-points): from 10 s (bands at 72 k-points) to 23 s (bands at 290 k-points) on 16 vCPUs (Intel Xeon), summing to 92 s.", "BoltzTraP2, band interpolation and Boltzmann transport (8 atoms, 5 bands, 578 irreducible k-points): 6 s on 4 vCPUs (AMD EPYC).", "Together these used 25 vCPU-minutes."]}}